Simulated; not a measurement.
{"formula": "YSb3O9", "space_group": "P2_1/m", "property": "spin–orbit splittings at the band edges", "method": {"name": "r²SCAN with spin–orbit coupling", "program": "dft", "known_error": "In our tests on 11 semiconductors with no atom heavier than tellurium, r²SCAN's split-off energies were typically 5% under the measured ones (in Carrier and Wei, arXiv:cond-mat/0403409), while its gaps are usually too narrow, and its spin splittings have had only one test against measurement (Sakano et al., arXiv:1205.3005)."}, "notes": ["The bands, and so the gap, were made self-consistent with spin–orbit coupling, with no atom moved.", "The crystal has an inversion, which with time reversal keeps every level twofold, so no band's spins are split.", "Coordinates of k are in the reciprocal axes of the conventional cell.", "The remaining notes are on the crystal's structure and ground state.", "The gap in r²SCAN is typically 20 to 30% too narrow, by our tests."], "caution": "The crystal's structure or ground state is in some doubt; see the notes after the results.", "structure": {"cell": {"a": 5.32, "b": 7.409, "c": 8.081, "beta": 93.74}, "sites": [["Y", "2e", 0.0338, 0.25, 0.4347], ["Sb", "2a", 0, 0, 0], ["Sb", "4f", 0.4701, 0.0052, 0.6981], ["O", "2e", 0.1157, 0.25, 0.9844], ["O", "2e", 0.3375, 0.25, 0.6557], ["O", "2e", 0.4099, 0.25, 0.3097], ["O", "4f", 0.1444, 0.5615, 0.7797], ["O", "4f", 0.2632, 0.5408, 0.4719], ["O", "4f", 0.3227, 0.5661, 0.1135]], "relaxed_in": "r²SCAN", "starting_structure": "a guess, made by putting other elements into another crystal's structure, and relaxing or resizing it with learned potentials"}, "values": {"r²SCAN_gap_without_the_coupling_eV": 2.34, "r²SCAN_gap_with_the_coupling_eV": 2.34, "valence_top_at": "near k = (0.21, 0.29, −0.38)", "conduction_bottom_at": "Γ", "valence_spin_splitting_meV": 0, "valence_spin_splitting_coefficient_α_eV_Å": 0, "conduction_spin_splitting_meV": 0, "conduction_spin_splitting_coefficient_α_eV_Å": 0}, "ground_state": {"method": "r²SCAN", "program": "dft", "energy_above_hull_meV_per_atom": 0, "magnetic_order": "none"}, "notes_on_the_results": {"notes": ["Without the coupling, neither edge is a threefold level that lies clear of the other bands, so no split-off energy is given.", "The remaining notes are on the crystal's structure and ground state.", "Learned potentials relaxed some other structures of this formula and put them higher, and DFT didn't calculate them, so one may still be lower."]}, "run_times": {"this_property": ["r²SCAN+SOC single point with band energies (26 atoms, 36 k-points, with a search for the band edges over many further k-points): 25 s on 16 vCPUs (AMD EPYC)."]}}